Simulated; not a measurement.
{"formula": "BaHgBe2F8", "space_group": "C2/m", "property": "band gap", "method": {"name": "HSE06, without phonons or spin–orbit coupling, but for the values that name the coupling", "program": "dft"}, "notes": ["The change that spin–orbit coupling makes to the gap is from HSE06 made self-consistent with it.", "Coordinates of k are in the reciprocal axes of the conventional cell."], "values": {"band_gap_eV": 5.64, "gap_type": "indirect", "valence_top_at": "zone-boundary point k = (0.5, 0.5, −0.5)", "conduction_bottom_at": "Γ", "least_direct_gap_eV": 5.93, "least_direct_gap_at": "Γ", "band_gap_with_spin_orbit_eV": 5.53, "least_direct_gap_with_spin_orbit_eV": 5.78}, "structure": {"cell": {"a": 7.758, "b": 5.361, "c": 8.292, "beta": 94.96}, "sites": [["Ba", "2a", 0, 0, 0], ["Hg", "2c", 0, 0, 0.5], ["Be", "4i", 0.4007, 0, 0.7332], ["F", "4i", 0.2808, 0, 0.575], ["F", "4i", 0.3205, 0, 0.8997], ["F", "8j", -0.0138, 0.2617, 0.2684]], "relaxed_in": "r²SCAN", "starting_structure": "a calculated one from the Alexandria database"}, "ground_state": {"method": "r²SCAN", "program": "dft", "energy_above_hull_meV_per_atom": 51, "band_gap_eV": 4.19, "band_gap_with_spin_orbit_eV": 4.07, "magnetic_order": "none"}, "notes_on_the_results": {"on_the_method": {"known_error": "In our tests on ten ionic halides to which it gave 4 to 6 eV, HSE06 was 1.1 to 2.6 eV narrower than the measured band gap."}}, "run_times": {"this_property": ["HSE06 single point with band energies, 2 runs (12 atoms): 20 s (36 k-points, bands at 3 k-points) and 20 s (30 k-points, bands at 1 k-point) on 16 vCPUs (Intel Xeon).", "HSE06+SOC single point with band energies (12 atoms, 30 k-points, bands at 1 k-point): 87 s on 16 vCPUs (Intel Xeon).", "Together these used 34 vCPU-minutes."]}}